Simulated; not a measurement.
{"material": "Mo₂B on c-BN(001)", "family": "contacts to nitride semiconductors", "design": {"semiconductor": "c-BN", "face": "(001)", "contact": "Mo2B"}, "name": "Mo₂B on c-BN(001)", "semiconductor": "c-BN", "semiconductor_face": "(001)", "contact": "Mo2B", "contact_structure": "relaxed from COD 1511240", "contact_space_group": "I4/mcm", "spin": "none, so any magnetic order is left out", "terminating_element": null, "segregated_element": null, "method": "Periodic cells of alternating semiconductor and contact, each with two interfaces and its own orientation of the contact, which takes the strain. The learned potential PET-MAD chose each cell's endings and arrangement. Our DFT code then relaxed all but the semiconductor's middle in r²SCAN (PAW, 480 eV). A barrier joins r²SCAN's Fermi level to the bulk's HSE06 band edges through the electrostatic potential in that middle, with spin–orbit coupling in the valence edge. It and the interface energy are means of the cell's two interfaces. The interface energy is against the bulk semiconductor and the strained contact, whose strain energy is the learned potential's, at the chemical potentials given, which are in the middle of any range that is left free, and against the pure element for any added atoms. That with no reservoir has each cell at the potentials that favour it least, of those that the two crystals allow. A relaxation has settled once its forces are under 0.12 eV/Å and the next step promises under 0.03 eV, or once they are under 0.35 eV/Å and two steps have gained under 0.03 eV.", "check_against_measurements": {"summary": "This method failed its comparison with measurements on such contacts. Against published electron barriers of 13 contacts on GaN and AlN, it was 1.16 eV off (root mean square), though studies of n-type and p-type layers differ by more than that among themselves. Within one study, the difference between two contacts was 1.00 eV off, which is worse than the 0.42 eV of predicting none. AlGaN₂, BN, most compounds and interface energies are unchecked. That comparison came before the search was made to favour stoichiometric faces, and a rerun of most of its cases was still worse than predicting none. The calculated gaps of GaN and AlN are 3.15 and 5.61 eV, against a measured 3.43 (Liu et al., MRS Proceedings) and 6.02 (Physical Review B 82, 075208, 2010). So these values are this method's, and aren't known to be a real contact's.", "properties": {}}, "notes": ["with one cell, the barrier is that of the arrangement found, and another search could give a different one", "every interface is clean and at 0 K; the search lets the outer 3 to 4 Å of each crystal mix, which for a reactive metal can take up most or all of the contact, as that may be only 11 Å thick", "the search is short and can miss the lowest arrangement, and the barriers have no image lowering or band bending", "the k-mesh is shifted to leave out the zone's centre, so states at a band's very edge aren't sampled; a negative barrier means that the Fermi level lies in the band, and its size is rough", "VASP supplied the band edges' small steps from the k-mesh to the true extrema, and the spin–orbit shift", "in choosing the cells, any more or less N than a stoichiometric face has was priced at whichever end of the semiconductor's range of chemical potentials favours it least"], "electron_barrier_eV": 3.25, "hole_barrier_eV": 2.53, "hse06_band_gap_eV": 5.78, "interface_energy_J_per_m2": 4.2, "interface_energy_with_no_reservoir_J_per_m2": 4.56, "values_are": "means over the cells", "cells_without_a_result": 0, "barrier_standard_error_eV": 0.27, "barrier_standard_error_is": "from the 0.27 eV by which such a contact's cells usually scatter", "chemical_potentials_against_the_elements_eV": {"B": -0.49, "N": -2.15, "Mo": -0.25}, "cells": [{"contact_face": "(001)", "contact_strains_percent": [3.2, 3.2], "area_angstrom2": 32.6, "formula": "B60Mo20N53", "electron_barrier_eV": 3.25, "hole_barrier_eV": 2.53, "interface_energy_J_per_m2": 4.2, "k_mesh": [6, 6, 1], "largest_force_eV_per_angstrom": 0.236, "relaxation_settled": true, "thickest_mixed_layer_angstrom": 0.0, "contact_atoms": 30, "contact_atoms_over_3.6_angstrom_from_the_semiconductors": 16, "structure_from_the_learned_potential": {"lattice_angstrom": [[2.555, 5.11, 0.0], [-5.11, 2.555, 0.0], [1.178, -3.725, 30.477]], "species": ["B", "B", "Mo", "Mo", "Mo", "Mo", "B", "N", "N", "N", "N", "B", "B", "B", "B", "B", "N", "N", "N", "N", "N", "B", "B", "B", "B", "B", "N", "N", "N", "N", "N", "B", "B", "B", "B", "B", "N", "N", "N", "N", "N", "B", "B", "B", "B", "B", "N", "N", "N", "N", "N", "B", "B", "B", "B", "B", "N", "N", "N", "N", "N", "B", "B", "B", "B", "B", "N", "N", "N", "N", "N", "B", "B", "B", "B", "B", "N", "N", "N", "N", "N", "B", "B", "B", "B", "B", "N", "N", "N", "N", "N", "B", "B", "B", "B", "B", "N", "N", "N", "N", "N", "B", "B", "B", "B", "B", "N", "N", "N", "N", "B", "Mo", "Mo", "Mo", "Mo", "B", "B", "Mo", "Mo", "Mo", "Mo", "B", "B", "Mo", "Mo", "Mo", "Mo", "B", "B", "Mo", "Mo", "Mo", "Mo"], "cartesian_positions_angstrom": [[-2.542, 5.006, -10.983], [-1.281, 1.175, -10.719], [1.27, 4.059, -9.753], [-0.939, 6.334, -9.711], [-4.176, 3.861, -9.695], [-1.291, 3.378, -9.596], [-1.286, 1.259, -8.919], [-1.255, 4.992, -8.134], [1.321, 2.621, -8.126], [-3.883, 2.53, -8.086], [1.27, 5.215, -8.015], [-2.514, 5.097, -7.281], [-0.024, 5.09, -7.229], [2.546, 5.092, -7.2], [-2.735, 2.547, -7.17], [0.199, 2.573, -7.168], [-2.539, 3.811, -6.334], [-2.571, 1.287, -6.322], [0.008, 1.306, -6.327], [-0.001, 3.818, -6.321], [-2.546, 6.37, -6.299], [-1.277, 1.293, -5.42], [-1.272, 3.816, -5.412], [-1.287, 6.382, -5.396], [1.298, 3.824, -5.404], [-3.826, 3.836, -5.399], [1.275, 5.111, -4.528], [-1.275, 5.1, -4.514], [-3.837, 2.555, -4.51], [-1.278, 2.551, -4.51], [-3.825, 5.109, -4.512], [0.004, 5.11, -3.606], [-2.552, 2.555, -3.602], [-2.554, 5.109, -3.601], [-0.004, 0.003, -3.605], [0.003, 2.554, -3.602], [0.0, 6.387, -2.71], [-2.555, 3.832, -2.71], [-2.555, 6.387, -2.71], [0.0, 1.278, -2.71], [0.0, 3.832, -2.71], [1.278, 3.832, -1.807], [-1.278, 1.278, -1.807], [-1.278, 3.832, -1.807], [-1.278, 6.387, -1.807], [-3.832, 3.832, -1.807], [1.278, 5.11, -0.903], [-1.278, 2.555, -0.903], [-1.278, 5.11, -0.903], [-3.832, 2.555, -0.903], [-3.832, 5.11, -0.903], [-2.555, 5.11, 0.0], [0.0, 0.0, 0.0], [0.0, 2.555, 0.0], [0.0, 5.11, 0.0], [-2.555, 2.555, 0.0], [-2.555, 6.387, 0.903], [0.0, 1.278, 0.903], [0.0, 3.832, 0.903], [0.0, 6.387, 0.903], [-2.555, 3.832, 0.903], [-1.278, 3.832, 1.807], [-1.278, 6.387, 1.807], [-3.832, 3.832, 1.807], [1.278, 3.832, 1.807], [-1.278, 1.278, 1.807], [-1.278, 5.11, 2.71], [-3.832, 2.555, 2.71], [-3.832, 5.11, 2.71], [1.278, 5.11, 2.71], [-1.278, 2.555, 2.71], [0.001, 2.561, 3.607], [0.001, 5.119, 3.603], [-2.555, 2.562, 3.602], [-2.555, 5.112, 3.605], [0.001, 0.01, 3.607], [-2.558, 6.393, 4.506], [-0.004, 6.395, 4.504], [-0.001, 3.84, 4.508], [-2.555, 3.836, 4.507], [-0.004, 1.285, 4.514], [-1.285, 1.277, 5.4], [-1.279, 6.39, 5.398], [-1.279, 3.833, 5.4], [1.277, 3.833, 5.405], [-3.829, 3.834, 5.397], [-1.282, 2.548, 6.298], [-1.281, 5.116, 6.308], [1.263, 5.109, 6.312], [-3.84, 2.562, 6.3], [-3.828, 5.107, 6.313], [-2.555, 2.553, 7.182], [-0.009, 2.539, 7.188], [-0.018, 5.11, 7.212], [-5.118, 2.572, 7.192], [-2.543, 5.121, 7.213], [-0.019, 1.275, 8.089], [-0.015, 3.834, 8.109], [-2.534, 3.83, 8.111], [-2.553, 6.41, 8.115], [-0.021, 6.382, 8.123], [-1.264, 3.636, 8.95], [-1.288, 6.572, 8.953], [-3.855, 3.847, 8.978], [1.251, 3.856, 9.015], [-1.292, 1.241, 9.067], [-3.729, 5.116, 9.796], [-3.853, 2.615, 9.865], [-1.212, 2.517, 9.909], [1.166, 5.088, 9.914], [-2.573, 5.114, 10.7], [-0.45, 5.123, 11.377], [-2.525, 2.895, 11.482], [-2.602, 7.328, 11.494], [0.234, 2.561, 11.539], [-2.65, 5.112, 12.5], [-1.372, 1.264, 12.768], [1.2, 4.185, 13.824], [-1.4, 3.484, 13.849], [-4.329, 3.85, 13.805], [-0.972, 6.322, 13.767], [-2.657, 5.113, 15.162], [-1.378, 1.274, 14.739], [-2.624, 2.926, 16.128], [-2.702, 7.29, 16.125], [-0.475, 5.144, 16.128], [0.274, 2.514, 16.143], [-1.374, 1.275, 17.521], [-2.658, 5.106, 17.101], [1.245, 4.235, 18.495], [-1.393, 3.436, 18.46], [-4.285, 3.855, 18.436], [-1.028, 6.369, 18.41]]}, "structure_relaxed_in_r2scan": {"lattice_angstrom": [[2.555, 5.11, 0.0], [-5.11, 2.555, 0.0], [1.246, -3.747, 30.511]], "species": ["B", "B", "Mo", "Mo", "Mo", "Mo", "B", "N", "N", "N", "N", "B", "B", "B", "B", "B", "N", "N", "N", "N", "N", "B", "B", "B", "B", "B", "N", "N", "N", "N", "N", "B", "B", "B", "B", "B", "N", "N", "N", "N", "N", "B", "B", "B", "B", "B", "N", "N", "N", "N", "N", "B", "B", "B", "B", "B", "N", "N", "N", "N", "N", "B", "B", "B", "B", "B", "N", "N", "N", "N", "N", "B", "B", "B", "B", "B", "N", "N", "N", "N", "N", "B", "B", "B", "B", "B", "N", "N", "N", "N", "N", "B", "B", "B", "B", "B", "N", "N", "N", "N", "N", "B", "B", "B", "B", "B", "N", "N", "N", "N", "B", "Mo", "Mo", "Mo", "Mo", "B", "B", "Mo", "Mo", "Mo", "Mo", "B", "B", "Mo", "Mo", "Mo", "Mo", "B", "B", "Mo", "Mo", "Mo", "Mo"], "cartesian_positions_angstrom": [[-2.592, 5.056, -10.984], [-1.306, 1.229, -10.699], [1.196, 4.092, -9.712], [-0.938, 6.293, -9.704], [-4.23, 3.935, -9.697], [-1.262, 3.423, -9.653], [-1.303, 1.355, -8.824], [-1.247, 4.996, -8.11], [1.324, 2.632, -8.106], [-3.885, 2.55, -8.118], [1.265, 5.243, -7.998], [-2.514, 5.102, -7.283], [-0.026, 5.09, -7.21], [2.546, 5.104, -7.208], [-2.723, 2.543, -7.205], [0.181, 2.569, -7.184], [-2.547, 3.808, -6.344], [-2.571, 1.289, -6.318], [0.015, 1.303, -6.319], [-0.004, 3.816, -6.316], [-2.55, 6.383, -6.31], [-1.278, 1.294, -5.423], [-1.28, 3.814, -5.424], [-1.29, 6.389, -5.412], [1.29, 3.829, -5.413], [-3.821, 3.835, -5.407], [1.277, 5.114, -4.523], [-1.275, 5.106, -4.522], [-3.839, 2.556, -4.512], [-1.278, 2.554, -4.511], [-3.824, 5.11, -4.511], [-0.0, 5.11, -3.615], [-2.557, 2.554, -3.611], [-2.55, 5.108, -3.611], [-0.001, 0.004, -3.61], [0.001, 2.554, -3.61], [0.0, 6.387, -2.71], [-2.555, 3.832, -2.71], [-2.555, 6.387, -2.71], [0.0, 1.278, -2.71], [0.0, 3.832, -2.71], [1.278, 3.832, -1.807], [-1.278, 1.278, -1.807], [-1.278, 3.832, -1.807], [-1.278, 6.387, -1.807], [-3.832, 3.832, -1.807], [1.278, 5.11, -0.903], [-1.278, 2.555, -0.903], [-1.278, 5.11, -0.903], [-3.832, 2.555, -0.903], [-3.832, 5.11, -0.903], [-2.555, 5.11, 0.0], [0.0, 0.0, 0.0], [0.0, 2.555, 0.0], [0.0, 5.11, 0.0], [-2.555, 2.555, 0.0], [-2.555, 6.387, 0.903], [0.0, 1.278, 0.903], [0.0, 3.832, 0.903], [0.0, 6.387, 0.903], [-2.555, 3.832, 0.903], [-1.278, 3.832, 1.807], [-1.278, 6.387, 1.807], [-3.832, 3.832, 1.807], [1.278, 3.832, 1.807], [-1.278, 1.278, 1.807], [-1.278, 5.11, 2.71], [-3.832, 2.555, 2.71], [-3.832, 5.11, 2.71], [1.278, 5.11, 2.71], [-1.278, 2.555, 2.71], [-0.0, 2.554, 3.614], [-0.0, 5.11, 3.613], [-2.555, 2.557, 3.611], [-2.555, 5.114, 3.613], [0.0, 0.0, 3.613], [-2.548, 6.39, 4.519], [-0.001, 6.388, 4.511], [0.005, 3.831, 4.517], [-2.557, 3.836, 4.512], [-0.002, 1.277, 4.516], [-1.282, 1.274, 5.415], [-1.273, 6.389, 5.418], [-1.278, 3.833, 5.41], [1.282, 3.835, 5.423], [-3.83, 3.837, 5.417], [-1.281, 2.549, 6.31], [-1.275, 5.11, 6.316], [1.277, 5.112, 6.325], [-3.832, 2.561, 6.313], [-3.823, 5.112, 6.33], [-2.553, 2.542, 7.208], [-0.006, 2.545, 7.212], [-0.014, 5.114, 7.231], [-5.107, 2.575, 7.219], [-2.534, 5.115, 7.233], [0.0, 1.28, 8.115], [-0.014, 3.837, 8.119], [-2.53, 3.814, 8.117], [-2.545, 6.412, 8.125], [-0.02, 6.381, 8.148], [-1.263, 3.653, 8.982], [-1.286, 6.554, 9.008], [-3.835, 3.843, 9.015], [1.256, 3.864, 9.018], [-1.284, 1.24, 9.088], [-3.698, 5.126, 9.802], [-3.834, 2.607, 9.921], [-1.198, 2.514, 9.908], [1.161, 5.085, 9.919], [-2.478, 5.144, 10.63], [-0.413, 5.101, 11.462], [-2.45, 2.959, 11.499], [-2.648, 7.332, 11.511], [0.264, 2.636, 11.515], [-2.611, 5.145, 12.504], [-1.335, 1.323, 12.788], [1.312, 4.26, 13.858], [-1.429, 3.491, 13.866], [-4.307, 3.949, 13.822], [-0.933, 6.333, 13.819], [-2.616, 5.148, 15.171], [-1.334, 1.316, 14.848], [-2.566, 2.995, 16.164], [-2.672, 7.294, 16.169], [-0.463, 5.198, 16.145], [0.347, 2.538, 16.154], [-1.347, 1.307, 17.467], [-2.616, 5.142, 17.145], [1.303, 4.268, 18.501], [-1.424, 3.448, 18.488], [-4.286, 3.962, 18.456], [-0.96, 6.329, 18.448]]}}], "notes_on_the_results": {"notes": ["the search could add or remove atoms at the chemical potentials given, as if from a reservoir, and the interface energy includes what that gained; had the two crystals been their only source, with pure elements left over, the same cells would give 4.56 J/m², or less if those elements reacted in turn"]}, "run_times": ["structure search with the learned potential PET-MAD (133 atoms): 605 s on 16 vCPUs (Intel Xeon).", "r²SCAN relaxation in our DFT code (133 atoms): 382 s on 16 vCPUs (AMD EPYC).", "r²SCAN single point in our DFT code (133 atoms): 364 s on 16 vCPUs (AMD EPYC)."]}